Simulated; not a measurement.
{"formula": "K2SO4", "space_group": "Pnma", "property": "the optical frequencies, with the atoms that move in each", "method": {"name": "lattice dynamics at Γ, starting from the crystal as relaxed in rVV10", "program": "VASP 6.6.1", "run_in": "rVV10", "as_run": ["VASP calculated the vibrations at Γ from displacements in rVV10, for the relaxed crystal."], "in_general": "The harmonic frequencies at the zone centre of the primitive cell are calculated in the ground state's own method and magnetic order, for a metal or an insulator. They leave out the longitudinal shift, anharmonicity and the rest of the zone, so they can't show that a crystal is stable. Against 15 or more crystals' measurements, r²SCAN's and HSE06's highest frequency was typically 2 or 3% off, more if soft. Our DFT code gives the force constants, or VASP the forces on displaced atoms, from which our own scripts take them. The scripts impose the crystal's symmetry and the acoustic sum rule, and find the modes."}, "notes": ["VASP calculated the vibrations at Γ from displacements in rVV10, for the relaxed crystal."], "structure": {"cell": {"a": 7.447, "b": 5.738, "c": 10.038}, "sites": [["K", "4c", 0.0116, 0.25, 0.2022], ["K", "4c", 0.3297, 0.25, 0.9106], ["S", "4c", 0.2677, 0.25, 0.58], ["O", "4c", 0.2002, 0.25, 0.4382], ["O", "4c", 0.4686, 0.25, 0.5833], ["O", "8d", 0.1971, 0.0358, 0.6492]], "relaxed_in": "rVV10", "starting_structure": "a measured one from the Crystallography Open Database"}, "values": {"lowest_optical_vibration_at_Γ_in_cm⁻¹": 43, "highest_vibration_at_Γ_without_the_longitudinal_shift_in_cm⁻¹": 1087}, "notes_on_the_results": {"notes": ["Optical vibrations at Γ in cm⁻¹, each with the element that has the largest share of its kinetic energy: 43 (67% O), 46 (56% O), 70 (56% O), 71 (41% O), 73 (52% O), 81 (90% O), 84 (86% O), 85 (53% O), 91 (54% O), 96 (40% K), 99 (92% O), 103 (91% O), 103 (49% O), 106 (68% K), 106 (88% K), 110 (50% K), 111 (61% K), 114 (64% O), 115 (75% O), 116 (99% K), 116 (59% K), 124 (52% O), 124 (60% K), 126 (45% O), 130 (69% K), 131 (54% K), 137 (48% O), 138 (86% K), 139 (87% K), 139 (86% O), 146 (60% K), 149 (52% K), 150 (60% K), 151 (47% K), 155 (52% K), 155 (49% K), 158 (44% K), 165 (71% K), 167 (66% K), 168 (74% K), 174 (77% K), 176 (60% K), 182 (57% K), 189 (87% K), 193 (78% K), 416 (100% O), 418 (100% O), 419 (100% O), 419 (100% O), 422 (100% O), 425 (100% O), 425 (100% O), 426 (100% O), 568 (77% O), 571 (78% O), 573 (77% O), 573 (79% O), 573 (77% O), 574 (78% O), 576 (78% O), 577 (78% O), 579 (80% O), 580 (78% O), 585 (79% O), 590 (81% O), 908 (100% O), 909 (100% O), 909 (100% O), 911 (100% O), 1009 (55% O), 1022 (55% O), 1022 (55% O), 1024 (55% O), 1025 (55% O), 1027 (55% O), 1028 (55% O), 1043 (56% O), 1065 (55% O), 1066 (54% O), 1085 (55% O), 1087 (54% O). In a polar crystal these are the transverse frequencies.", "Each element's frequency in cm⁻¹, if one of its atoms moved in every primitive cell, all in step, with the other atoms held, as a root mean square over sites and directions: K 137, S 754 and O 563. The root mean square of all the frequencies at Γ, with the three acoustic ones as zero, is 518 cm⁻¹."]}, "run_times": {"this_calculation": ["VASP, rVV10 forces in one displaced cell for Γ phonons, 26 runs (28 atoms, 24 k-points): 2.5 to 4.8 min each on 16 vCPUs, summing to 97 min."]}}